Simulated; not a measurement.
{"formula": "Sn2Bi", "space_group": "Fmmm", "property": "electric field gradients and quadrupole couplings", "method": {"name": "r²SCAN+rVV10", "program": "dft", "known_error": "In our tests on 74 crystals, 83 quadrupole couplings of various elements lay typically 10% from the measured ones, and within 25% four times in five, though small ones can be far off."}, "notes": ["The gradients are for atoms at rest. Vzz is the tensor's principal value of largest size. A coupling is the size of eQVzz/h, for the isotope's tabulated quadrupole moment Q (Stone, IAEA, INDC(NDS)-0833, 2021, and for Bi arXiv:2503.19488). A site's number counts its element's sites in the structure's order. The gradients are calculated with harder PAW data than usual, which can change the gradients at elements other than Bi by about a tenth.", "Spin–orbit coupling is left out, which can move the gradients at and beside Sn and Bi. In our tests it moved some heavy elements' by next to nothing, and Bi's in Bi₂Se₃ by over half."], "caution": "Some of these results are doubtful; see the notes after them.", "values": {"sites": {"Sn1": {"Vzz_1e21_V_per_m2": -10.0, "asymmetry": 0.33}, "Sn2": {"Vzz_1e21_V_per_m2": 3.6, "asymmetry": 0.29}, "Bi": {"Vzz_1e21_V_per_m2": -14.7, "asymmetry": 0.48, "Vzz_axis": "along a (towards a neighbouring Sn)", "isotope": "209Bi", "quadrupole_coupling_size_MHz": 150, "highest_NQR_line_MHz": 24.4}}}, "structure": {"cell": {"a": 6.213, "b": 6.411, "c": 17.744}, "sites": [["Sn", "8h", 0, 0.2493, 0], ["Sn", "8i", 0, 0, 0.1574], ["Bi", "8i", 0, 0, 0.336]], "relaxed_in": "r²SCAN+rVV10", "starting_structure": "a calculated one from the Alexandria database"}, "ground_state": {"method": "r²SCAN+rVV10", "program": "dft", "energy_above_hull_meV_per_atom": 99, "magnetic_order": "none"}, "notes_on_the_results": {"notes": ["By Löwdin's projections, Bi's p orbital along the axis of Vzz holds 1.07 electrons, and the two across it 1.02 each on average. These counts move charge from anions to cations, so they compare only between sites with like neighbours, and to about 0.03 electron. In our tests an imbalance of under 0.2 electron followed the gradient poorly.", "At Sn1 and Sn2, a coarser mesh of k-points may change the gradient by up to a quarter, or by 0.04 × 10²¹ V/m² where it is small."]}, "run_times": {"this_property": ["r²SCAN+rVV10 single point with electric field gradients, 2 runs (6 atoms, 800 eV cutoff): 15 s (1,125 k-points) and 46 s (2,352 k-points) on 16 vCPUs (AMD EPYC).", "r²SCAN+rVV10 single point (6 atoms, 512 k-points): 32 s on 4 vCPUs (AMD EPYC).", "Together these used 18 vCPU-minutes."]}}